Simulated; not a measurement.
{"formula": "NiAu2AlO6", "space_group": "C2/c", "property": "band gap", "method": {"name": "HSE06, without phonons or spin–orbit coupling, but for the values that name the coupling", "program": "dft", "known_error": "In our tests on 44 magnetic insulators of 3d metals, HSE06 missed the measured gap, mostly an edge of absorption, by 0.7 eV on average, and was usually too wide."}, "notes": ["Whether the gap is direct is judged in the zone of the magnetic cell, which is twice as large as the crystal's primitive cell and folds its bands.", "That is with the moments along c, and is only an estimate, since a magnet's band edges may be other states in the two methods.", "The remaining notes are on the crystal's structure and ground state.", "r²SCAN+U can choose the wrong magnetic order, or give one to a crystal that really has none."], "values": {"band_gap_eV": 2.31, "gap_type": "indirect, but nearly direct", "least_direct_gap_eV": 2.32, "band_gap_with_spin_orbit_eV": 2.26, "sizes_of_the_largest_moments_within_atomic_spheres_μB": {"Ni": 0.9}}, "structure": {"cell": {"a": 11.033, "b": 7.259, "c": 5.607, "beta": 101.28}, "sites": [["Ni", "4e", 0, 0.1122, 0.25], ["Au", "8f", 0.24, 0.362, 0.2387], ["Al", "4e", 0, 0.714, 0.25], ["O", "8f", 0.0697, 0.2929, 0.087], ["O", "8f", 0.0854, 0.0803, 0.6295], ["O", "8f", 0.1649, 0.3844, 0.7149]], "relaxed_in": "r²SCAN+U (U = 2.4 eV on Ni)", "starting_structure": "a calculated one from the Alexandria database"}, "ground_state": {"method": "r²SCAN+U", "program": "dft", "energy_above_hull_meV_per_atom": 133, "band_gap_eV": 1.01, "band_gap_with_spin_orbit_eV": 0.96, "magnetic_order": "antiferromagnetic"}, "notes_on_the_results": {"notes": ["The gap with spin–orbit coupling is HSE06's, less the 0.05 eV that the coupling takes from the gap in r²SCAN+U on this structure."]}, "run_times": {"this_property": ["HSE06 single point with band energies (40 atoms, 16 k-points, bands at 5 k-points, spin-polarised): 61 s on 32 vCPUs (AMD EPYC)."]}}